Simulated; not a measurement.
{"formula": "C7H5F2NO", "space_group": "P2_1/c", "property": "Bader charges", "method": {"name": "r²SCAN+rVV10, with Bader's analysis of the density", "program": "our DFT code", "known_error": "In our tests on over 100 crystals, our DFT code's and VASP's mean charges of an element differed by 0.01 e in the median, and by about 0.3 e at most, in perchlorates, where our DFT code's match a calculation with all the electrons."}, "notes": ["Sites are numbered by element in the order of the structure's list, and are given only where an element's atoms differ by 0.05 e or more.", "A Bader charge is not an oxidation state: in a salt it's usually smaller, and in an alloy it also counts how the atoms share the space.", "Our own script averages the atoms' charges, and gives any maximum of the density on a bond between two like atoms of a non-metal or metalloid to those atoms.", "The remaining notes are on the crystal's structure and ground state.", "In a crystal of molecules, the gap in r²SCAN+rVV10 was typically 35 to 45% narrower than by G₀W₀ in our tests."], "structure": {"cell": {"a": 5.128, "b": 12.19, "c": 11.312, "beta": 117.65}, "sites": [["C", "4e", 0.0584, 0.1653, 0.0508], ["C", "4e", 0.1109, 0.2189, 0.5996], ["C", "4e", 0.0885, 0.5406, 0.8841], ["C", "4e", 0.1225, 0.6457, 0.934], ["C", "4e", 0.1923, 0.0047, 0.7042], ["C", "4e", 0.3873, 0.1779, 0.6883], ["C", "4e", 0.4336, 0.0732, 0.7407], ["H", "4e", 0.2227, 0.5772, 0.2452], ["H", "4e", 0.2159, 0.0402, 0.985], ["H", "4e", 0.2774, 0.0127, 0.4152], ["H", "4e", 0.4273, 0.1594, 0.0209], ["H", "4e", 0.3455, 0.5479, 0.6904], ["O", "4e", 0.1541, 0.614, 0.4523], ["N", "4e", 0.2439, 0.121, 0.0121], ["F", "4e", 0.3957, 0.6784, 0.0224], ["F", "4e", 0.3771, 0.7557, 0.2724]], "relaxed_in": "r²SCAN+rVV10", "starting_structure": "a measured one from the Crystallography Open Database"}, "values": {"mean_charges_e": {"C": 0.38, "H": 0.26, "O": -1.25, "N": -1.32, "F": -0.69}, "charges_of_unlike_sites_e": {"C1": 1.58, "C2": 0.04, "C3": 0.03, "C4": 0.5, "C5": -0.01, "C6": 0.49, "C7": 0.03, "H1": 0.11, "H2": 0.5, "H3": 0.09, "H4": 0.5, "H5": 0.1}, "mean_basin_volumes_Å3": {"C": 9.4, "H": 4.5, "O": 16.3, "N": 16.5, "F": 14.7}}, "ground_state": {"method": "r²SCAN+rVV10", "program": "our DFT code", "energy_above_hull_meV_per_atom": 283, "magnetic_order": "none"}, "notes_on_the_results": {"notes": ["The basins leave out 4% of the cell, where the density is under 0.001 electrons per bohr³.", "The remaining notes are on the crystal's structure and ground state.", "Its volume ends 8% smaller than in the measured structure from which it began. The calculation leaves out thermal and zero-point expansion."]}, "run_times": {"this_property": ["Our DFT code, r²SCAN+rVV10 single point with Bader charges (64 atoms, 72 k-points): 47 s on 16 vCPUs (Intel Xeon)."]}}